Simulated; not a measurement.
{"formula": "Y5IrIn2", "space_group": "Pnma", "property": "electric field gradients and quadrupole couplings", "method": {"name": "r²SCAN", "program": "dft", "known_error": "These runs use's own PAW data, which differ from the ground state's."}, "notes": ["The gradients are for atoms at rest. Vzz is the tensor's principal value of largest size. A coupling is the size of eQVzz/h, for the isotope's tabulated quadrupole moment Q (Stone, IAEA, INDC(NDS)-0833, 2021). A site's number counts its element's sites in the structure's order.", "Spin–orbit coupling is left out, which can move the gradients at and beside Ir and In. In our tests it moved some heavy elements' by next to nothing, and Bi's in Bi₂Se₃ by over half."], "caution": "Some of these results are doubtful; see the notes after them.", "values": {"sites": {"Y1": {"Vzz_1e21_V_per_m2": 5.51, "asymmetry": 0.69}, "Y2": {"Vzz_1e21_V_per_m2": 2.45, "asymmetry": 0.57}, "Y3": {"Vzz_1e21_V_per_m2": -3.1, "asymmetry": 0.03}, "Y4": {"Vzz_1e21_V_per_m2": 5.39, "asymmetry": 0.65}, "Ir": {"Vzz_1e21_V_per_m2": -17.0, "asymmetry": 0.33, "Vzz_axis": "at 70° to its shortest bond (to Y)", "isotope": "191Ir", "quadrupole_coupling_size_MHz": 336, "highest_NQR_line_MHz": 171}, "In": {"Vzz_1e21_V_per_m2": 12.7, "asymmetry": 0.07, "isotope": "115In", "quadrupole_coupling_size_MHz": 237, "highest_NQR_line_MHz": 39.5}}}, "structure": {"cell": {"a": 12.52, "b": 9.367, "c": 7.445}, "sites": [["Y", "4c", -0.0003, 0.25, 0.0415], ["Y", "4c", 0.1952, 0.25, 0.6121], ["Y", "4c", 0.2776, 0.25, 0.1388], ["Y", "8d", 0.0775, 0.5294, 0.3224], ["Ir", "4c", -0.0004, 0.25, 0.429], ["In", "8d", 0.1638, 0.002, 0.9056]], "relaxed_in": "r²SCAN", "starting_structure": "a guess, made by putting other elements into another crystal's structure, and relaxing or resizing it with learned potentials"}, "ground_state": {"method": "r²SCAN", "program": "dft", "energy_above_hull_meV_per_atom": 0, "magnetic_order": "none"}, "notes_on_the_results": {"notes": ["By Löwdin's projections in the DFT code, Ir's d orbitals hold 8.12 electrons, and dxy + dx²−y² − (dxz + dyz)/2 − dz² is 0.00, with z along the axis of Vzz. These counts move charge from anions to cations, so they compare only between sites with like neighbours, and to about 0.03 electron. A positive imbalance makes Vzz more positive, but uneven p orbitals, which aren't counted, often outweigh it.", "The gradient at Ir is less sure than the known error says.", "At Y1, Y2, Y3, Y4 and In, a coarser mesh of k-points may change the gradient by up to a quarter, or by 0.04 × 10²¹ V/m² where it is small."]}, "run_times": {"this_property": ["r²SCAN single point with electric field gradients (32 atoms, 120 k-points): 99 s on 4 vCPUs (Intel Xeon).", "r²SCAN single point with electric field gradients on a coarser k-mesh as a check (32 atoms, 72 k-points): 2.8 min on 4 vCPUs (Intel Xeon).", "r²SCAN single point (32 atoms, 120 k-points): 91 s on 16 vCPUs (Intel Xeon).", "Together these used 42 vCPU-minutes."]}}